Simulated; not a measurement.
{"formula": "Tl3YCl6", "space_group": "C2", "property": "refractive index and optical absorption", "method": {"name": "r²SCAN+rVV10 by independent particles, moved to HSE06's gap, without excitons, local fields, phonons or spin–orbit coupling", "program": "dft", "known_error": "In our tests on 54 crystals with direct gaps over 1.2 eV, it missed the refractive index measured below the gap by 3% on average, while Abbe numbers were about a quarter too high, and absorption near the edge was often only half the measured."}, "notes": ["If p, d or f levels of Tl form a band edge, spin–orbit coupling mixes them, which can brighten a weak or forbidden transition, though not one that parity forbids, and can shrink the spread between polarisations.", "The onsets share the error of HSE06's gap. In our tests on ten halides of Tl or Pb, HSE06 without spin–orbit coupling missed the measured gap by 0.3 eV on average, either way.", "In our tests on five halides of Tl or Pb, HSE06's gap with the coupling was 0.4 to 1.0 eV narrower than the measured one.", "The remaining notes are on the crystal's structure and ground state.", "The gap of a halide in r²SCAN+rVV10 is typically 25 to 35% too narrow, by our tests.", "With spin–orbit coupling a gap in r²SCAN+rVV10 is usually too narrow, so it needn't be nearer the real one than the gap without."], "caution": "Some of these results are doubtful; see the notes after them.", "structure": {"cell": {"a": 8.075, "b": 12.682, "c": 7.19, "beta": 109.36}, "sites": [["Tl", "2a", 0, 0, 0], ["Tl", "2a", 0, 0.3069, 0], ["Tl", "2b", 0, 0.8402, 0.5], ["Y", "2a", 0, 0.6482, 0], ["Cl", "4c", 0.1829, 0.6514, 0.7558], ["Cl", "4c", 0.2087, 0.7981, 0.21], ["Cl", "4c", 0.2107, 0.5015, 0.2124]], "relaxed_in": "r²SCAN+rVV10", "starting_structure": "a calculated one, made by putting other elements into a structure from the Materials Project or the Crystallography Open Database and relaxing it with the learned potential PET-OMat"}, "values": {"refractive_index_at_long_wavelengths": 1.85, "electronic_permittivity": 3.42, "refractive_index_at_589_nm": 1.9, "refractive_index_at_589_nm_by_polarisation": {"perpendicular to the ab plane": 1.86, "along b": 1.92, "along a": 1.92}, "birefringence_at_long_wavelengths": 0.054, "birefringence_at_589_nm": 0.06, "abbe_number": 24, "onset_of_direct_absorption_at_1_per_μm_eV": 4.73, "onset_above_band_gap_eV": 0.11, "onset_of_direct_absorption_at_10_per_μm_eV": 4.95, "direct_absorption_at_589_nm_per_μm": 0, "efficiency_of_an_ideal_solar_cell_0.5_μm_thick_by_direct_absorption_percent": 0.0}, "ground_state": {"method": "r²SCAN+rVV10", "program": "dft", "energy_above_hull_meV_per_atom": 76, "magnetic_order": "none"}, "notes_on_the_results": {"notes": ["Every transition is moved up by 0.58 eV, which makes the least direct gap 4.63 eV, as in HSE06. That is also its band gap.", "The transition across r²SCAN+rVV10's least direct gap, at Γ, is weak: its Kane energy 2|p|²/m is 0.05 eV, as a mean over polarisations. The first transition at that point whose mean Kane energy is 1 eV or more lies 0.24 eV higher.", "Some polarisation reaches 1 per μm at 4.72 eV, and at 4.85 eV all of them do, a spread of 0.13 eV. The first polarisation lies along b and the last at 36° from a, 90° apart.", "Up to 12 eV, the mean ε₂, smoothed by 0.1 eV, has peaks of 5.9 at 7.2 eV and 2.9 at 9.3 eV.", "Spin–orbit coupling, which is left out, narrows the least direct gap by 0.28 eV, and may move the onsets by as much.", "The remaining notes are on the crystal's structure and ground state.", "Another structure of this formula, one built by analogy with a form of K₃YCl₆, in space group P2_1/c, lies 61 meV per atom below the crystal."]}, "run_times": {"this_property": ["HSE06 single point with band energies (10 atoms, 3×3×3 k-mesh, bands at 9 k-points): 20 s on 16 vCPUs (AMD EPYC).", "r²SCAN+rVV10 single point with independent-particle optics (10 atoms, 60 k-points, 111 bands, k·p interpolation between the k-points): 2.5 min on 4 vCPUs (Intel Xeon).", "r²SCAN+rVV10 single point with independent-particle optics (10 atoms, 60 k-points, 1 k-point for the optics, 34 empty bands): 33 s on 4 vCPUs (AMD EPYC).", "Together these used 18 vCPU-minutes."]}}